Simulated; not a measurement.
{"property": "core-level binding energies and their shifts (XPS)", "surface": "bare monoclinic HfO₂(-111)", "species": "What this step leaves on the surface.", "step": "Further dissociation, on bare monoclinic HfO₂(-111): first Si₂Cl₆ dissociates at its bond to SiCl₃; and in this step the fragment gives Cl to the face", "equation": "SiCl₃* → SiCl₂* + Cl*", "notation": "A star marks what is bound to the surface. SiCl₃ is trichlorosilyl.", "molecules": ["Si₂Cl₆, hexachlorodisilane (HCDS)"], "structure_from": "r²SCAN+rVV10 in our DFT code relaxed it, after a search with a learned potential. In that functional the step's energy is -0.34 eV, where a negative one is downhill. That doesn't show that the step occurs, and the product may have lower forms.", "series": ["Core levels after a step on several surfaces: first Si₂Cl₆ dissociates at its bond to SiCl₃; and in this step the fragment gives Cl to the face, changing the surface"], "slab": "The slab was cut from the bulk crystal, with 3 trilayers, of which the lowest is held. Its back is bare and relaxed. Here its cell has 72 O, 36 Hf, 2 Si and 6 Cl in all, on 1.31 nm², which makes 0.76 of the added species per nm².", "definition": "A binding energy is the energy that takes one electron out of that atom's core shell, with the other electrons relaxed and the nuclei held, as in the main line of an X-ray photoelectron spectrum (XPS). It counts from the clean face's vacuum level, with the substrate's own lines held where they are on the clean face, as spectra are aligned in practice. A measured spectrum counts from the sample's Fermi level, and so lies several eV lower, so it's the distances between the lines here, the substrate's included, that compare with one. A shift is this line less the other, so that a positive one is a higher binding energy. Its initial-state part is the change in the depth of the shell's Kohn–Sham level without a hole, and its final-state part is the rest, which is negative where the hole is better screened. Satellites, multiplets and vibrations are left out.", "method": "Plane-wave PAW DFT in VASP 6.6.1, in r²SCAN, HSE06 and PBEsol, all on that one structure, with a cutoff of 450 eV, real-space projectors, Gaussian smearing of 0.05 eV, the Γ point, and the Coulomb kernel cut off across the vacuum. The PAW files are O, Hf_sv_GW, Si_GW and Cl_GW. Each energy is the difference of two self-consistent total energies, with and without the hole (ΔSCF). The hole is spherical and has no spin, and the rest of the core is frozen. The runs have no spin. The electron leaves the slab. Our own classical correction turns the thin slab, with a hole in every cell, into a thick solid with one hole. It treats the hole as a charge in a layered dielectric (after Komsa and Pasquarello, Phys. Rev. Lett. 110, 095505, 2013), whose permittivity is the slab's own answer to a field in r²SCAN. With a hole the bands' fillings are held, with few or no empty bands, so VASP's warnings of too few bands and of their order are expected. The energy is minimised until a step gains under 3 meV, or for at most 16 steps (twice, if those still gain over 30), in PBEsol from the ground state's orbitals, and then in each other functional from the last one's. That aims at the state which grows out of the ground state, though where the hole pulls an empty level down, electrons can drift into it. Charges are Bader's, from critic2, and count the hole's own. They're only a rough guide to a shift, since a hole makes its atom's basin swell, and the border between two atoms of one element moves easily. So a species' gain of Bader electrons overstates what the hole draws from the slab, most of all where its atom is bonded to the surface. A bond here is a distance within about 0.4 Å of the sum of two covalent radii.", "scale": "The calculation gives only differences, so each functional is made to match one measured line of each element, which no shift depends on: Si 2p3/2 at 107.1 eV in SiH4 gas (our estimate from the 107.3 eV that Ozaki et al., 2016 give for Si 2p, which we take for the doublet's centre); Cl 2p3/2 at 207.39 eV in HCl gas (as given by Beach, 1985); Hf 4f7/2 at 14.2 eV from the Fermi level in hafnium (as given by the X-Ray Data Booklet), with HSE06 made to match r²SCAN on HfCl4 gas instead; O 1s at 539.9 eV in H2O gas (as given by Ozaki et al., 2016). ", "known_errors": "Our lab check was on OH, water and small molecules on oxides, half of them on TiO₂. r²SCAN missed 14 measured shifts between two lines of one element in one sample by 0.30 eV on average, or 11% of their mean size (HSE06 by 0.31 eV and PBEsol by 0.29 eV), and by 1.1 at most, and had the right sign in 14 of the 14 of 0.2 eV or more. It missed 4 distances between lines of unlike elements by 0.34 eV on average, or 0.16% (HSE06 by 0.26 eV and PBEsol by 0.53 eV), and by 0.5 at most. That met our own marks. It had no case like this one, with such a species on this sort of substrate, so these values' errors may be larger. A transition metal's own line in a compound is less sure: r²SCAN missed 6 measured shifts of Ti, Cr, Fe and Co between gases by 0.45 eV on average, or 18% (HSE06 by 0.30 eV). The scale of Hf is set in a metallic crystal, and carries over to other materials less well. On such scales r²SCAN's binding energies of gases were off from measurements by -0.1 to +0.1 eV for Sn, -1.2 to -0.3 eV for Ti, -1.1 to -0.3 eV for Cr, +0.3 to +0.4 eV for Fe and +0.2 to +0.9 eV for Co (at most 0.3%), and no other element was tested. A distance between such a line and another element's has that error too, and shifts between like compounds should be surer. On the molecules by which we chose the PAW files, r²SCAN's shifts differed on average from those of all-electron PySCF, whose whole core relaxes, by 0.18 eV for Si (7%; 6 molecules; 0.11 eV in the final-state part alone), 0.09 eV for Cl (3%; 7 molecules; 0.03 eV in the final-state part alone), 0.04 eV for Hf (2%; 3 molecules; 0.25 eV in the final-state part alone) and 0.03 eV for O (2%; 8 molecules; 0.05 eV in the final-state part alone). In tests on a few insulators and semiconductors, a line moved by 0.03 eV on average and 0.16 at most with the holes twice as far apart, at the same coverage (21 holes, in PBEsol); by 0.03 eV on average and 0.10 at most with a thicker slab (9 holes, in PBEsol); by 0.01 eV on average and 0.08 at most with a finer k-mesh (15 holes, in PBEsol); by 0.03 eV on average and 0.13 at most with a cutoff of 600 eV and exact projectors (9 holes, in r²SCAN). Between our thin slabs of one compound, the distance of the substrate's own lines from each other varies by up to about 0.4 eV (0.7 in SrTiO₃). No shift of a surface species from a free molecule was checked against measurements, and such a one also has the error of the face's vacuum level. The lines are for this coverage, and include the field of the species in the other cells. In three PBEsol tests outside metals, a quarter of the coverage moved a line by 0.14 to 0.37 eV, or 14 to 27% of the species' change to the vacuum level. A line also depends on its structure: bonds 0.02 Å shorter moved one molecule's Hf 4f by 0.22 eV.", "substrate": {"about": "Its own lines are of a hole on one atom near the clean slab's middle, which is only 4 Å under its outermost atoms, moved by their initial-state shifts to the mean of that element's atoms there.", "binding_energy_eV": {"Hf 4f7/2": {"r²SCAN": 21.57, "HSE06": 21.54, "PBEsol": 21.24}, "O 1s": {"r²SCAN": 535.48, "HSE06": 535.48, "PBEsol": 535.65}}, "standard_deviation_of_those_atoms'_levels_in_r²SCAN_eV": {"Hf": 0.1, "O": 0.33}, "electronic_permittivity_in_the_slab's_middle_in_r²SCAN": 4.5, "change_of_the_vacuum_level_from_the_clean_face's_in_r²SCAN_eV": 0.58}, "lines": [{"line": "Si 2p3/2", "atom": "Si1", "which_is": "Si in Cl2Si, bonded to 2 Cl, and to 2 O of the surface", "atoms_like_it_with_itself": 1, "bond_lengths_ang": {"Cl": [2.0, 2.09], "surface O": [1.62, 1.63]}, "height_over_the_clean_face's_outermost_heavy_atom_ang": 1.0, "binding_energy_eV": {"r²SCAN": 108.3, "HSE06": 108.38, "PBEsol": 108.09}, "shifts": [{"from": "free Si2Cl6's Si bonded to 3 Cl and Si", "eV": {"r²SCAN": -0.88, "HSE06": -0.91, "PBEsol": -0.96}, "initial-state_part_in_r²SCAN_eV": -0.18, "final-state_part_in_r²SCAN_eV": -0.7}], "in_r²SCAN": {"bader_charge_without_and_with_the_hole_e": [3.06, 2.88], "species'_gain_of_bader_electrons_with_the_hole": 0.46, "correction_for_the_hole's_images_already_included_eV": 2.54}}, {"line": "Cl 2p3/2", "atom": "Cl2", "which_is": "Cl, bonded to Hf of the surface", "atoms_like_it_with_itself": 1, "bond_lengths_ang": {"surface Hf": [2.46]}, "height_over_the_clean_face's_outermost_heavy_atom_ang": 1.1, "binding_energy_eV": {"r²SCAN": 203.08, "HSE06": 203.07, "PBEsol": 203.14}, "shifts": [{"from": "free Si2Cl6's Cl bonded to Si", "eV": {"r²SCAN": -3.37, "HSE06": -3.4, "PBEsol": -3.29}, "initial-state_part_in_r²SCAN_eV": -1.99, "final-state_part_in_r²SCAN_eV": -1.38}], "in_r²SCAN": {"bader_charge_without_and_with_the_hole_e": [-0.7, 0.04], "species'_gain_of_bader_electrons_with_the_hole": 0.21, "correction_for_the_hole's_images_already_included_eV": 2.48}}, {"line": "Si 2p3/2", "atom": "Si3", "which_is": "Si in Cl3Si, bonded to 3 Cl, and to Hf of the surface", "atoms_like_it_with_itself": 1, "bond_lengths_ang": {"Cl": [2.07, 2.15, 2.22], "surface Hf": [2.84]}, "height_over_the_clean_face's_outermost_heavy_atom_ang": 1.5, "binding_energy_eV": {"r²SCAN": 106.8, "HSE06": 106.97, "PBEsol": 106.77}, "shifts": [{"from": "free Si2Cl6's Si bonded to 3 Cl and Si", "eV": {"r²SCAN": -2.38, "HSE06": -2.33, "PBEsol": -2.28}, "initial-state_part_in_r²SCAN_eV": -1.33, "final-state_part_in_r²SCAN_eV": -1.05}], "in_r²SCAN": {"bader_charge_without_and_with_the_hole_e": [1.59, 1.3], "species'_gain_of_bader_electrons_with_the_hole": 0.28, "correction_for_the_hole's_images_already_included_eV": 2.61}}, {"line": "Cl 2p3/2", "atom": "Cl4", "which_is": "Cl in Cl3Si, bonded to Si, and to Hf of the surface", "atoms_like_it_with_itself": 1, "bond_lengths_ang": {"Si": [2.15], "surface Hf": [2.93]}, "height_over_the_clean_face's_outermost_heavy_atom_ang": 2.0, "binding_energy_eV": {"r²SCAN": 204.24, "HSE06": 204.22, "PBEsol": 204.23}, "shifts": [{"from": "free Si2Cl6's Cl bonded to Si", "eV": {"r²SCAN": -2.22, "HSE06": -2.24, "PBEsol": -2.19}, "initial-state_part_in_r²SCAN_eV": -0.81, "final-state_part_in_r²SCAN_eV": -1.41}], "in_r²SCAN": {"bader_charge_without_and_with_the_hole_e": [-0.73, -0.02], "species'_gain_of_bader_electrons_with_the_hole": 0.21, "correction_for_the_hole's_images_already_included_eV": 2.61}}, {"line": "Cl 2p3/2", "atom": "Cl5", "which_is": "Cl in Cl3Si, bonded to Si, and to Hf of the surface", "atoms_like_it_with_itself": 1, "bond_lengths_ang": {"Si": [2.22], "surface Hf": [2.67]}, "height_over_the_clean_face's_outermost_heavy_atom_ang": 1.3, "binding_energy_eV": {"r²SCAN": 204.7, "HSE06": 204.69, "PBEsol": 204.66}, "shifts": [{"from": "free Si2Cl6's Cl bonded to Si", "eV": {"r²SCAN": -1.75, "HSE06": -1.77, "PBEsol": -1.76}, "initial-state_part_in_r²SCAN_eV": -0.26, "final-state_part_in_r²SCAN_eV": -1.49}], "in_r²SCAN": {"bader_charge_without_and_with_the_hole_e": [-0.73, -0.03], "species'_gain_of_bader_electrons_with_the_hole": 0.2, "correction_for_the_hole's_images_already_included_eV": 2.55}}, {"line": "Cl 2p3/2", "atom": "Cl6", "which_is": "Cl in Cl2Si, bonded to Si", "atoms_like_it_with_itself": 1, "bond_lengths_ang": {"Si": [2.0]}, "height_over_the_clean_face's_outermost_heavy_atom_ang": 2.9, "binding_energy_eV": {"r²SCAN": 205.31, "HSE06": 205.32, "PBEsol": 205.29}, "shifts": [{"from": "free Si2Cl6's Cl bonded to Si", "eV": {"r²SCAN": -1.15, "HSE06": -1.14, "PBEsol": -1.13}, "initial-state_part_in_r²SCAN_eV": -0.32, "final-state_part_in_r²SCAN_eV": -0.83}], "in_r²SCAN": {"bader_charge_without_and_with_the_hole_e": [-0.72, 0.04], "species'_gain_of_bader_electrons_with_the_hole": 0.22, "correction_for_the_hole's_images_already_included_eV": 2.72}}, {"line": "Cl 2p3/2", "atom": "Cl7", "which_is": "Cl in Cl2Si, bonded to Si, and to Hf of the surface", "atoms_like_it_with_itself": 1, "bond_lengths_ang": {"Si": [2.09], "surface Hf": [2.93]}, "height_over_the_clean_face's_outermost_heavy_atom_ang": 1.4, "binding_energy_eV": {"r²SCAN": 205.46, "HSE06": 205.47, "PBEsol": 205.41}, "shifts": [{"from": "free Si2Cl6's Cl bonded to Si", "eV": {"r²SCAN": -1.0, "HSE06": -0.99, "PBEsol": -1.02}, "initial-state_part_in_r²SCAN_eV": 0.15, "final-state_part_in_r²SCAN_eV": -1.15}], "in_r²SCAN": {"bader_charge_without_and_with_the_hole_e": [-0.75, -0.01], "species'_gain_of_bader_electrons_with_the_hole": 0.19, "correction_for_the_hole's_images_already_included_eV": 2.55}}, {"line": "Cl 2p3/2", "atom": "Cl8", "which_is": "Cl in Cl3Si, bonded to Si", "atoms_like_it_with_itself": 1, "bond_lengths_ang": {"Si": [2.07]}, "height_over_the_clean_face's_outermost_heavy_atom_ang": 3.4, "binding_energy_eV": {"r²SCAN": 204.3, "HSE06": 204.29, "PBEsol": 204.29}, "shifts": [{"from": "free Si2Cl6's Cl bonded to Si", "eV": {"r²SCAN": -2.16, "HSE06": -2.17, "PBEsol": -2.13}, "initial-state_part_in_r²SCAN_eV": -0.99, "final-state_part_in_r²SCAN_eV": -1.17}], "in_r²SCAN": {"bader_charge_without_and_with_the_hole_e": [-0.74, 0.01], "species'_gain_of_bader_electrons_with_the_hole": 0.22, "correction_for_the_hole's_images_already_included_eV": 2.77}}, {"line": "Hf 4f7/2", "atom": "Hf9", "which_is": "surface Hf bonded to 6 O, and to Cl of the species", "atoms_like_it_with_itself": 2, "bond_lengths_ang": {"O": [2.07, 2.07, 2.11, 2.12, 2.12, 2.13], "species Cl": [2.93]}, "height_over_the_clean_face's_outermost_heavy_atom_ang": -1.4, "binding_energy_eV": {"r²SCAN": 21.66, "HSE06": 21.65, "PBEsol": 21.31}, "shifts": [{"from": "the substrate's own line", "eV": {"r²SCAN": 0.09, "HSE06": 0.11, "PBEsol": 0.07}, "initial-state_part_in_r²SCAN_eV": 0.05, "final-state_part_in_r²SCAN_eV": 0.04}], "in_r²SCAN": {"bader_charge_without_and_with_the_hole_e": [2.61, 2.74], "correction_for_the_hole's_images_already_included_eV": 2.3}}, {"line": "Hf 4f7/2", "atom": "Hf10", "which_is": "surface Hf bonded to 6 O, and to Cl of the species", "atoms_like_it_with_itself": 1, "bond_lengths_ang": {"O": [2.1, 2.14, 2.14, 2.15, 2.15, 2.19], "species Cl": [2.67]}, "height_over_the_clean_face's_outermost_heavy_atom_ang": -1.4, "binding_energy_eV": {"r²SCAN": 22.04, "HSE06": 22.04, "PBEsol": 21.67}, "shifts": [{"from": "the substrate's own line", "eV": {"r²SCAN": 0.47, "HSE06": 0.51, "PBEsol": 0.43}, "initial-state_part_in_r²SCAN_eV": 0.51, "final-state_part_in_r²SCAN_eV": -0.04}], "in_r²SCAN": {"bader_charge_without_and_with_the_hole_e": [2.63, 2.74], "correction_for_the_hole's_images_already_included_eV": 2.32}}, {"line": "O 1s", "atom": "O11", "which_is": "surface O bonded to 2 Hf, and to Si of the species", "atoms_like_it_with_itself": 2, "bond_lengths_ang": {"Hf": [2.15, 2.28], "species Si": [1.62]}, "height_over_the_clean_face's_outermost_heavy_atom_ang": 0.1, "binding_energy_eV": {"r²SCAN": 536.79, "HSE06": 536.78, "PBEsol": 536.85}, "shifts": [{"from": "the substrate's own line", "eV": {"r²SCAN": 1.31, "HSE06": 1.3, "PBEsol": 1.19}, "initial-state_part_in_r²SCAN_eV": 0.64, "final-state_part_in_r²SCAN_eV": 0.67}], "in_r²SCAN": {"bader_charge_without_and_with_the_hole_e": [-1.5, -0.87], "range_of_the_like_atoms'_initial-state_shifts_from_this_one_eV": [0.0, 0.06], "correction_for_the_hole's_images_already_included_eV": 2.43}}, {"line": "Hf 4f7/2", "atom": "Hf12", "which_is": "surface Hf bonded to 6 O, and to Si of the species", "atoms_like_it_with_itself": 1, "bond_lengths_ang": {"O": [2.03, 2.08, 2.1, 2.15, 2.25, 2.35], "species Si": [2.84]}, "height_over_the_clean_face's_outermost_heavy_atom_ang": -1.1, "binding_energy_eV": {"r²SCAN": 21.56, "HSE06": 21.55, "PBEsol": 21.24}, "shifts": [{"from": "the substrate's own line", "eV": {"r²SCAN": -0.01, "HSE06": 0.01, "PBEsol": 0.0}, "initial-state_part_in_r²SCAN_eV": 0.1, "final-state_part_in_r²SCAN_eV": -0.11}], "in_r²SCAN": {"bader_charge_without_and_with_the_hole_e": [2.56, 2.61], "correction_for_the_hole's_images_already_included_eV": 2.36}}, {"line": "Hf 4f7/2", "atom": "Hf13", "which_is": "surface Hf bonded to 5 O, and to Cl of the species", "atoms_like_it_with_itself": 1, "bond_lengths_ang": {"O": [1.91, 2.0, 2.1, 2.11, 2.33], "species Cl": [2.93]}, "height_over_the_clean_face's_outermost_heavy_atom_ang": -0.7, "binding_energy_eV": {"r²SCAN": 21.44, "HSE06": 21.43, "PBEsol": 21.1}, "shifts": [{"from": "the substrate's own line", "eV": {"r²SCAN": -0.13, "HSE06": -0.11, "PBEsol": -0.14}, "initial-state_part_in_r²SCAN_eV": -0.24, "final-state_part_in_r²SCAN_eV": 0.11}], "in_r²SCAN": {"bader_charge_without_and_with_the_hole_e": [2.59, 2.72], "correction_for_the_hole's_images_already_included_eV": 2.34}}], "agreement_of_the_functionals": {"shifts_whose_sign_they_agree_on": 11, "shifts_whose_sign_they_disagree_on": 0, "other_shifts_within_0.1_eV_of_zero_in_one_or_more": 2, "their_mean_span": "0.06 eV, or 4% of the shifts' mean size"}, "clean_face's_top_atoms'_binding_energies_in_r²SCAN_eV": ["O bonded to 2 Hf, 0.0 Å deep: 534.35", "Hf bonded to 6 O, 1.4 Å deep: 21.67", "O bonded to 3 Hf, 0.5 Å deep: 535.17", "Hf bonded to 7 O, 1.4 Å deep: 21.33", "O bonded to 4 Hf, 2.2 Å deep: 535.37", "O bonded to 3 Hf, 1.0 Å deep: 535.04", "O bonded to 3 Hf, 2.5 Å deep: 535.28"], "structure": {"about": "In Å, with z along the outward normal. The atoms with lines are numbered, and the rest of the species and the slab's nearest atoms follow.", "cell_ang": [[11.87, 0.0, 0.0], [-4.945, 11.033, 0.0], [0.0, 0.0, 23.0]], "atoms": ["Si1 0.00 0.00 0.00", "Cl2 -0.07 -3.60 0.01", "Si3 3.73 -0.07 0.49", "Cl4 3.09 -2.08 0.92", "Cl5 5.90 -0.48 0.25", "Cl6 -0.09 -0.74 1.86", "Cl7 0.26 2.05 0.33", "Cl8 3.71 0.79 2.37", "Hf9 0.40 2.88 -2.47", "Hf10 5.92 -0.81 -2.40", "O11 -1.33 -0.20 -0.90", "Hf12 2.86 0.56 -2.14", "Hf13 2.95 -3.22 -1.78", "O 1.15 -0.58 -1.01", "O 4.54 -3.97 -1.02", "O 3.78 -3.85 -3.49", "O 4.83 1.02 -2.38", "O -0.68 4.61 -2.14", "O -1.55 2.26 -2.14", "O 2.36 2.54 -1.73", "O 2.87 0.11 -4.19", "O 6.40 -2.78 -2.97", "O 0.02 2.82 -4.55", "O 3.87 -1.34 -2.05", "O 1.82 -4.99 -1.74", "O 0.81 0.88 -3.01", "O 1.62 4.46 -3.22", "O 5.60 -0.87 -4.52", "O 7.19 0.74 -3.17", "Hf -2.93 0.69 -2.02", "O 7.96 -1.20 -1.70", "Hf -0.19 -1.06 -2.69", "O 1.05 -2.74 -3.04", "Hf -0.21 -4.41 -2.31", "O -1.87 -0.09 -3.52", "O -1.45 -2.60 -2.49", "Hf 5.51 -4.77 -2.54"]}, "run_times": ["the ground state of a slab in VASP, in PBEsol and then r²SCAN and then HSE06, with its answer to a field (116 atoms): 3,613 s on 16 vCPUs (Intel Xeon).", "a core hole of a slab in VASP, in PBEsol and then r²SCAN and then HSE06, 13 runs (116 atoms): 1,819 to 2,647 s each on 16 vCPUs (AMD EPYC, Intel Xeon)."]}